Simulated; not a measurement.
{"formula": "K3CuNi2F9", "space_group": "C2/m", "property": "orbital make-up of the electronic states", "method": {"name": "r²SCAN+U (U = 3 eV on Cu and 2.4 eV on Ni), with Löwdin's projections of the states", "program": "our DFT code", "known_error": "In our tests on eleven compounds of Cr to Ni, VASP's U, which acts on other orbitals than our DFT code's, gave the d states 1 to 9 points more of the valence edge, in one made the lowest empty state another band's, and moved the d states' centre up by up to 0.4 eV and the anion's p down by up to 0.6 in the five where those were compared, while another choice of orbitals often changes a share by 10 to 60% of itself."}, "notes": ["Our DFT code projects the states on free atoms' orbitals, made orthogonal by Löwdin's method, and our own script averages over energy, so counts and shares are approximate.", "A shell's centre is the mean energy of the middle 80% of its filled states, over all its element's atoms, and its marks are the means around their 10% and 90% points. Its count includes its share of the bonds, so a formally empty shell has one too.", "What a shell has below the lowest energy that is counted, as in the 2s bands of N, O and F, is left out, so its count can be short.", "Energies are from the valence-band top, and states are counted down to −12 eV, or −17 for K 3p. A shell may have gaps between its marks, so its centre is a mean and needn't be a level. Weight in a distant band can pull a mark far out, and the centre too.", "The U lowers the filled states of the shell that it acts on and raises the empty ones, so these figures depend on its size.", "The shares of the highest filled and the lowest empty state are means over any states that are degenerate with them. Those within 0.3 eV can differ, since a flatter band nearby can outweigh that state.", "The rest of the states lies in shells that aren't named, such as most elements' outer s, or in no orbital, as between the atoms. Most metals' empty p shells aren't projected on, so their neighbours' counts and shares take in part of that weight.", "The remaining notes are on the crystal's structure and ground state.", "In our tests on five chlorides and bromides, the gap in r²SCAN with a U was up to 1.5 eV too narrow. We have tested no fluoride, whose gap may be several eV too narrow.", "r²SCAN+U can choose the wrong magnetic order, or give one to a crystal that really has none.", "Where Cu is beyond divalent, the gap and the moments can be false: r²SCAN with a U gave both to LaCuO₃, whose films are paramagnetic metals (Wang et al., arXiv:2504.07369, 2025).", "With a U, an order of the d orbitals can distort a crystal far more than it really does."], "caution": "The crystal's structure or ground state is in some doubt; see the notes after the results.", "structure": {"cell": {"a": 9.764, "b": 5.729, "c": 6.961, "beta": 91.49}, "sites": [["K", "2a", 0, 0, 0], ["K", "4i", 0.3361, 0, 0.3325], ["Cu", "2c", 0, 0, 0.5], ["Ni", "4i", 0.3306, 0, 0.8334], ["F", "2b", 0, 0.5, 0], ["F", "4e", 0.25, 0.25, 0], ["F", "4i", 0.1564, 0, 0.668], ["F", "8j", 0.0904, 0.2549, 0.3328]], "relaxed_in": "r²SCAN+U (U = 3 eV on Cu and 2.4 eV on Ni)", "starting_structure": "a calculated one from the Alexandria database"}, "values": {"filled_shells": {"K 3p": {"electrons_per_atom": 6.0, "centre_eV": -11.13, "lower_mark_eV": -11.2, "upper_mark_eV": -11.1}, "Cu 3d": {"electrons_per_atom": 9.1, "centre_eV": -3.38, "lower_mark_eV": -5.5, "upper_mark_eV": -1.3}, "Ni 3d": {"electrons_per_atom": 8.1, "centre_eV": -2.21, "lower_mark_eV": -5.1, "upper_mark_eV": -0.8}, "F 2p": {"electrons_per_atom": 5.8, "centre_eV": -3.26, "lower_mark_eV": -5.3, "upper_mark_eV": -1.6}}, "shares_within_0.3_eV_of_the_valence_band_top_percent": {"F 2p": 47, "Cu 3d": 37, "Ni 3d": 15, "the rest": 2}, "shares_within_0.3_eV_of_the_conduction_band_bottom_percent": {"Cu 3d": 79, "F 2p": 16, "Ni 3d": 1, "the rest": 4}, "shares_of_the_highest_filled_state_percent": {"F 2p": 48, "Cu 3d": 35, "Ni 3d": 15, "the rest": 1}, "shares_of_the_lowest_empty_state_percent": {"Cu 3d": 82, "F 2p": 11, "the rest": 6}}, "ground_state": {"method": "r²SCAN+U", "program": "our DFT code", "energy_above_hull_meV_per_atom": 7, "magnetic_order": "antiferromagnetic"}, "notes_on_the_results": {"notes": ["The highest energy at which K 3p holds most of the states is −10.99 eV, and the next band begins 4.10 eV above that.", "The remaining notes are on the crystal's structure and ground state.", "The crystal's relaxation began in space group P-3m1 with 15 atoms in the primitive cell, and didn't keep that symmetry.", "The electrons with a U may settle in several states, and this is the lowest that a search found in this cell."]}, "run_times": {"this_property": ["Our DFT code, r²SCAN+U single point with density of states (30 atoms, 75 k-points, 484-point k-mesh for the density of states, spin-polarised): 2.3 min on 16 vCPUs (Intel Xeon)."]}}